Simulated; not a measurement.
{"formula": "SrCa3Co", "space_group": "P2_1/m", "property": "orbital make-up of the electronic states", "method": {"name": "r²SCAN, with Löwdin's projections of the states", "program": "our DFT code", "known_error": "In our tests on 61 crystals, our DFT code and VASP agreed within 0.05 eV on a centre and 1 point on a share nine times in ten, but another choice of orbitals often changes a share by 10 to 60% of itself, and typically moves a centre by 0.1 eV, or by 0.3 for an early metal's d and 0.7 for a metal's p."}, "notes": ["Our DFT code projects the states on free atoms' orbitals, made orthogonal by Löwdin's method, and our own script averages over energy, so counts and shares are approximate.", "A shell's centre is the mean energy of the middle 80% of its filled states, over all its element's atoms, and its marks are the means around their 10% and 90% points. Its count includes its share of the bonds, so a formally empty shell has one too.", "Energies are from the Fermi level, and states are counted down to −12 eV. A shell may have gaps between its marks, so its centre is a mean and needn't be a level. Weight in a distant band can pull a mark far out, and the centre too.", "Densities of states are of both spins, and are converged to about 5%, except beside narrow peaks and in dips. Those at the Fermi level are averaged over about 0.1 eV, so beside a steep edge they take in its tail.", "The rest of the states lies in shells that aren't named, such as most elements' outer s, or in no orbital, as between the atoms. Most metals' empty p shells aren't projected on, so their neighbours' counts and shares take in part of that weight.", "The empty d shells of Sr and Ca are projected on for the shares, and not for the counts.", "The d shells of Sr and Ca are wide enough to take in part of the neighbours' states, so their weight at the Fermi level can be too high.", "The remaining notes are on the crystal's structure and ground state.", "r²SCAN puts the magnetic metals Cr, Fe and Co too low in energy beside many of their compounds, so one that has been made can seem unstable, most of all where that element is among its competing phases.", "r²SCAN can give a metal moments that are too large, or that the real one lacks, and can choose the wrong order."], "structure": {"cell": {"a": 10.043, "b": 4.088, "c": 10.139, "beta": 112.2}, "sites": [["Sr", "2e", 0.139, 0.25, 0.4112], ["Ca", "2e", 0.2362, 0.25, 0.8277], ["Ca", "2e", 0.5006, 0.25, 0.2644], ["Ca", "2e", 0.8316, 0.25, 0.9103], ["Co", "2e", 0.5415, 0.25, 0.9837]], "relaxed_in": "r²SCAN", "starting_structure": "a calculated one from the Alexandria database"}, "values": {"filled_shells": {"Co 3d": {"electrons_per_atom": 7.9, "centre_eV": -2.21, "lower_mark_eV": -3.6, "upper_mark_eV": -0.9}}, "states_at_the_fermi_level_per_eV_per_atom": 0.71, "mean_states_per_eV_per_atom_in_ranges_from_the_fermi_level": {"−1.5 to 0 eV": 0.91, "−0.3 to 0 eV": 0.81, "0 to 0.3 eV": 0.79, "0 to 1.5 eV": 1.2}, "shares_at_the_fermi_level_percent": {"Ca 3d": 36, "Sr 4d": 23, "Co 3d": 16, "the rest": 24}, "states_at_the_fermi_level_per_eV_per_atom_of_its_element": {"Sr 4d": 0.83, "Ca 3d": 0.43, "Co 3d": 0.58}}, "ground_state": {"method": "r²SCAN", "program": "our DFT code", "energy_above_hull_meV_per_atom": 103, "magnetic_order": "antiferromagnetic"}, "notes_on_the_results": {"notes": ["Within 1.5 eV of the Fermi level the density of states, per eV and atom and averaged over about 0.1 eV, is highest (1.51) at +1.15 eV. Within 1.5 eV of the Fermi level it is lowest (0.69) at +0.05 eV."]}, "run_times": {"this_property": ["Our DFT code, r²SCAN single point with density of states, with its SCF unconverged, 2 runs (20 atoms, 108 k-points, 448-point k-mesh for the density of states, spin-polarised): 7.9 to 11 min each on 16 vCPUs (Intel Xeon).", "Our DFT code, r²SCAN single point with density of states, 2 runs (20 atoms, 108 k-points, 448-point k-mesh for the density of states, spin-polarised): 21 to 24 min each on 32 vCPUs (Intel Xeon).", "Together these used 29 vCPU-hours.", "Of these, the runs added for the analysis of the shells (methods run: r²SCAN) used 15 vCPU-hours.", "Of these, the runs added for the analysis of the Fermi level (methods run: r²SCAN) used 14 vCPU-hours.", "A calculation may also rest on runs that weren't added for it."]}}